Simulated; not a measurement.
{"formula": "SrHfGe2O7", "space_group": "C2", "property": "lattice thermal conductivity", "of": {"temperature_K": 600}, "method": {"name": "the phonons' Boltzmann equation with three-phonon, four-phonon and isotope scattering, and wave-like tunnelling between branches, on forces from r²SCAN", "program": "The DFT code, phono3py 4.13 and FourPhonon 1.3, with our own scripts for the force constants", "known_error": "In our test of r²SCAN near 300 K on 7 crystals with such strongly damped phonons, it was typically a factor of 1.4 from the measured value, and mostly too low."}, "notes": ["The crystal is taken as perfectly ordered, and any mixing of its elements on one kind of site, as in a solid solution, would usually lower the conductivity, and greatly if their masses differ widely.", "The conductivity is a mean over directions, for the perfect lattice as it is at 0 K, whether or not that survives to this temperature.", "The force constants were fitted to the forces in 142 randomly displaced supercells, with Born charges found by perturbation theory with r²SCAN.", "The strongest bonds set the cubic forces' share, which says little of a loosely held atom.", "The carriers' medians are weighted by the heat that each mode carries, and that of the free path needn't be the product of the other two. These medians follow whichever modes still carry the heat, so more scattering can raise them.", "Branches are counted from the lowest at each wavevector.", "The phonons' mesh has 770 wavevectors, and a listed mode's share of the heat is that of all its equivalent wavevectors together. The modes nearest Γ also stand for the longer waves that the mesh misses, so their shares, and those of the lowest frequencies, depend on the mesh. The four-phonon rates are sampled at random, so the lifetime and share of a mode that is scattered mostly that way can be far off.", "Tunnelling between branches is in the conductivity, and is left out of the shares of the heat and of the medians.", "Wavevectors q are in the reciprocal axes of the conventional cell.", "The values leave out spin–orbit coupling.", "The remaining notes are on the crystal's structure and ground state.", "The gap in r²SCAN is typically 20 to 30% too narrow, by our tests."], "caution": "Some of these results are doubtful; see the notes after them.", "values": {"conductivity_W_per_m_K": 1.8, "conductivity_by_axis_W_per_m_K": {"a": 1.9, "b": 1.3, "c": 2.0}, "principal_conductivities_W_per_m_K": [1.3, 1.8, 2.2], "isotopically_pure_conductivity_W_per_m_K": 1.8, "conductivity_in_100_nm_grains_W_per_m_K": 1.6, "conductivity_by_axis_within_one_100_nm_grain_W_per_m_K": {"a": 1.7, "b": 1.2, "c": 1.8}, "frequency_below_which_heat_is_carried_in_100_nm_grains_cm-1": {"50%": 82, "90%": 303}, "percent_of_heat_by_the_lowest_three_branches_in_100_nm_grains": 56, "lattice_thermal_diffusivity_mm2_per_s": 0.65, "isochoric_heat_capacity_MJ_per_m3_K": 2.74, "heat_carriers": {"median_free_path_nm": 6.3, "median_speed_km_per_s": 2.7, "median_lifetime_ps": 2.0, "percent_of_heat_capacity_that_carries_half_the_heat": 0.79}, "frequency_below_which_heat_is_carried_cm-1": {"50%": 66, "90%": 283}, "percent_of_heat_by_frequency_cm-1": {"0 to 50": 43, "50 to 100": 26, "100 to 150": 10, "150 to 200": 6, "200 to 250": 3, "250 to 300": 4, "300 to 350": 2, "350 to 400": 2, "over 400": 4}, "percent_of_heat_by_branch": {"1": 25, "2": 23, "3": 14, "4": 12, "5": 2, "6": 2, "7 to 33": 23}, "modes_that_carry_the_most_heat": [{"branch": 1, "at": "q = (1/7, 0, 0)", "equivalent_wavevectors": 2, "frequency_cm-1": 22, "speed_km_per_s": 3.5, "lifetime_ps": 25, "percent_of_heat": 3.0}, {"branch": 3, "at": "q = (0, 0, 1/11)", "equivalent_wavevectors": 2, "frequency_cm-1": 37, "speed_km_per_s": 6.1, "lifetime_ps": 8.4, "percent_of_heat": 2.9}, {"branch": 1, "at": "q = (0, 0, 1/11)", "equivalent_wavevectors": 2, "frequency_cm-1": 22, "speed_km_per_s": 3.9, "lifetime_ps": 20, "percent_of_heat": 2.8}, {"branch": 3, "at": "q = (0, 1/5, 0)", "equivalent_wavevectors": 2, "frequency_cm-1": 39, "speed_km_per_s": 5.0, "lifetime_ps": 9.1, "percent_of_heat": 2.6}, {"branch": 2, "at": "q = (0, 1/5, 1/11)", "equivalent_wavevectors": 4, "frequency_cm-1": 30, "speed_km_per_s": 3.4, "lifetime_ps": 10, "percent_of_heat": 2.1}, {"branch": 2, "at": "q = (1/7, 0, −1/11)", "equivalent_wavevectors": 2, "frequency_cm-1": 24, "speed_km_per_s": 3.0, "lifetime_ps": 22, "percent_of_heat": 1.9}, {"branch": 2, "at": "q = (0, 0, 1/11)", "equivalent_wavevectors": 2, "frequency_cm-1": 23, "speed_km_per_s": 3.3, "lifetime_ps": 20, "percent_of_heat": 1.9}, {"branch": 1, "at": "q = (0, 1/5, 1/11)", "equivalent_wavevectors": 4, "frequency_cm-1": 24, "speed_km_per_s": 2.4, "lifetime_ps": 18, "percent_of_heat": 1.9}], "heat_capacity_weighted_anharmonic_linewidth_percent_of_frequency": 6.0, "cubic_forces_at_classical_thermal_displacements_percent_of_harmonic": 21, "four_phonon_percent_of_heat_carrying_phonons_scattering": 25, "tunnelling_percent_of_conductivity": 30}, "structure": {"cell": {"a": 7.2, "b": 8.835, "c": 4.846, "beta": 100.15}, "sites": [["Sr", "2a", 0, 0, 0], ["Hf", "2a", 0, 0.5949, 0], ["Ge", "4c", 0.2165, 0.2713, 0.4275], ["O", "2b", 0, 0.1935, 0.5], ["O", "4c", 0.1224, 0.7771, 0.2628], ["O", "4c", 0.1758, 0.439, 0.235], ["O", "4c", 0.2169, 0.6284, 0.7846]], "relaxed_in": "r²SCAN", "starting_structure": "a calculated one from the Open Quantum Materials Database"}, "ground_state": {"method": "r²SCAN", "program": "dft", "energy_above_hull_meV_per_atom": 10, "magnetic_order": "none"}, "notes_on_the_results": {"notes": ["The direction of the lowest principal value lies along b.", "The conductivity would be 29% higher without four-phonon scattering, and unchanged in the relaxation-time approximation.", "Our own correction for the longest sound waves, which phono3py's mesh samples poorly, gives 10% of the conductivity.", "The grains' walls are taken to scatter every phonon. The conductivity in grains includes 0.53 W/(m K) of tunnelling, which was calculated again with the walls' scattering added to the modes' widths. The values by axis within one grain include tunnelling.", "Tunnelling isn't calculated again for the mean values without four-phonon scattering and with one isotope of each element, but is held at 0.53 W/(m K).", "By the fitted force constants, the lowest optical mode at Γ is 59 cm⁻¹, moving the atoms mostly along c, with 75% of its kinetic energy on Sr and 12% on Hf; and the lowest mode of the waves that double the cell, at q = (1/2, 1/2, 0), is 46 cm⁻¹, with 38% of its kinetic energy on Hf, 23% on Sr, 21% on Ge and 18% on O. A mode can be low because its atoms are heavy, so these shares needn't show which atom is held most loosely.", "At 600 K its phonons are strongly damped. Heat then also shifts their frequencies, which is left out, and can change the value by a third or more.", "A separate calculation of its harmonic spectrum, by frozen waves, found no imaginary mode at its own wavevectors."]}, "run_times": {"this_property": ["Drawing of randomly displaced supercells: 1 s on 4 vCPUs (Intel Xeon).", "r²SCAN single point, 118 runs: from 10 s (33 atoms, 6 k-points) to 25 s (55 atoms, 6 k-points) on 4 vCPUs (AMD EPYC), summing to 33 min.", "r²SCAN single point, 28 runs: from 9 s (55 atoms, 2×2×2 k-mesh) to 16 s (55 atoms, 12 k-points) on 16 vCPUs (AMD EPYC), summing to 5.2 min.", "r²SCAN DFPT permittivity and Born charges with their ground state (11 atoms, 64 k-points, further k-points of its own for the field's response): 13 s on 16 vCPUs (AMD EPYC).", "phono3py and FourPhonon, phonon Boltzmann transport with three-phonon scattering and randomly sampled four-phonon processes, after a fit of force constants to given forces (11 atoms, 770 three-phonon q-points): 5.8 min on 16 vCPUs (AMD EPYC).", "Together these used 5.2 vCPU-hours."]}}